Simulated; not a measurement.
{"formula": "KCoTiSe3", "space_group": "P2_1/m", "property": "effective masses", "method": {"name": "r²SCAN without spin–orbit coupling or phonons, as the bare bands' conductivity masses, averaged over each edge's carriers at 300 K", "program": "The DFT code and BoltzTraP2 26.3.1", "known_error": "We have no test on magnets, whose masses depend strongly on the functional."}, "notes": ["A carrier's mass is the harmonic mean over directions.", "The distance to the next band is the least at one k-point, among the states within 0.1 eV of the edge.", "The moments are held in their order, which a real crystal may have lost at 300 K. Another order, even of nearly the same energy, can halve or double a heavy mass.", "Values are capped at 50 mₑ. A heavier mass is only rough, and the interpolation's noise can make it far too light.", "Coordinates of k are in the reciprocal axes of the conventional cell.", "The remaining notes are on the crystal's structure and ground state.", "r²SCAN's large moments can open a gap in a chalcogenide or pnictide of Fe, Co or Ni that is really a metal, as FeSe is, though a real gap may also be over twice as wide.", "r²SCAN can choose the wrong magnetic order, or give one to a crystal that really has none."], "caution": "Some of these results are doubtful; see the notes after them.", "values": {"electron_mass_mₑ": 1.2, "electron_masses_by_direction_mₑ": {"along b": 0.51, "at 16° from [101]": 2.1, "at 10° from [10−1]": 8.3}, "electron_density_of_states_mass_mₑ": 1.8, "effective_density_of_conduction_states_at_300_K_per_cm3": 6.1e+19, "conduction_bottom_at": "zone-boundary point k = (0, 0, 0.5)", "distance_to_the_next_conduction_band_of_its_spin_eV": 0.06, "hole_mass_mₑ": 2.2, "hole_masses_by_direction_mₑ": {"along [101]": 1.3, "along b": 1.7, "at 6° from [10−1]": "over 50"}, "hole_density_of_states_mass_mₑ": 4.9, "effective_density_of_valence_states_at_300_K_per_cm3": 2.7e+20, "valence_top_at": "near k = (0.48, 0.07, −0.46)", "distance_to_the_next_valence_band_of_its_spin_eV": 0.14}, "structure": {"cell": {"a": 8.589, "b": 3.728, "c": 9.549, "beta": 113.27}, "sites": [["K", "2e", 0.2358, 0.25, 0.254], ["Co", "2e", 0.0789, 0.25, 0.607], ["Ti", "2e", 0.6923, 0.25, 0.1648], ["Se", "2e", 0.1144, 0.25, 0.8654], ["Se", "2e", 0.5313, 0.25, 0.8628], ["Se", "2e", 0.7717, 0.25, 0.4497]], "relaxed_in": "r²SCAN", "starting_structure": "a calculated one from the Alexandria database"}, "ground_state": {"method": "r²SCAN", "program": "dft", "energy_above_hull_meV_per_atom": 0, "magnetic_order": "antiferromagnetic"}, "notes_on_the_results": {"notes": ["Holes, whose edge lies at a point near k = (0.48, 0.07, −0.46): 1.30 mₑ along [101], 1.68 along b and 91 at 6° from [10−1], with a harmonic mean of 2.18. Their density-of-states mass, with all bands and valleys, is 4.90 mₑ. At the edge's own wavevector, the next band of its spin lies 0.65 eV lower. Among the states within 0.1 eV of the edge, that vertical distance falls to about 0.14 eV.", "The gap of these bands, 0.35 eV, is well under HSE06's, 0.83, but HSE06 can overstate the gaps of such compounds, so either may be the nearer.", "The real crystal may be a metal, without these band edges.", "The remaining notes are on the crystal's structure and ground state.", "Against the structure on which the magnetic orders were first compared, the lowest one's relaxation strains the crystal by up to 1.1% and shifts atoms by up to 0.12 Å."]}, "run_times": {"this_property": ["r²SCAN single point with band energies, 7 runs (12 atoms, 144 k-points, spin-polarised): from 43 s (bands at 59 k-points) to 2.7 min (bands at 320 k-points) on 16 vCPUs, summing to 10 min.", "BoltzTraP2, band interpolation and Boltzmann transport (12 atoms, 10 bands, 577 irreducible k-points): 29 s on 4 vCPUs (Intel Xeon).", "Together these used 2.7 vCPU-hours."]}}